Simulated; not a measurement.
{"film": "amorphous Sn–Zn oxide (Sn:Zn = 1:2)", "defect": "one H in an oxygen vacancy", "method": "Plane-wave PAW DFT in our DFT code, at the one k-point (¼, ¼, ¼) and at the film's own fixed lattice. r²SCAN found the structures, with the middle of a smooth cutoff at 330 eV in the searches and then at 540 eV. HSE06, DD-PBE0 and HISS are single points at those structures, at 510 eV. DD-PBE0 has 1/ε∞ = 0.269 of exact exchange, by the film's calculated ε∞, and HISS is a double range-separated hybrid. An even number of electrons was relaxed without spin, and then tested for a lower magnetic state in r²SCAN, but in the hybrids only at saddles with a narrow gap. \"HSE06, relaxed\" is no single point, but has each structure converged again in HSE06. At each charge DFT relaxed starting structures about the site, and for a full shell that stayed there a learned potential proposed more. The lowest form at the site was taken, which needn't be the lowest in the cell. Where hops were searched, it then settled, step by step, into any lower minimum that it reaches with its electrons kept, either over less than 0.2 eV or, if that minimum is no hop away, by a way no higher than its lowest hop. Values are for the settled form unless they say otherwise. Only forms with the H on metal were searched, and a hydroxyl beside trapped electrons may lie lower, as one did by 1.1 eV in r²SCAN in a cell of amorphous SnO₂. Further electrons count as the defect's if a metal within 4.2 Å of the H has a good share of them, so their trap may be a new bond beside it. Some starts at −1 moved metals, an O or the H by 1 to 3 Å to make room for one, and how fast such a form arises is unknown. The learned potential followed up only the first round of those starts, and only where that gave a new or lower form. A formation energy has the Fermi level at the conduction edge, counts O from ½O₂ and H from ½H₂ at rest, and has Kumagai and Oba's correction for a charge's images. A level (q/q′) is the Fermi level at which those charges tie. Levels are counted from the same method's conduction edge in the perfect cell, with its atoms at rest, so a negative one is in the gap and a positive one in the band. A hop moves an O or H by over 1.5 Å to another site, or changes what an H is bonded to. It keeps any trapped electrons at every minimum and saddle on its way, and in r²SCAN has a barrier back of at least 0.15 eV. Its barrier is r²SCAN's highest saddle over the start, with no zero-point energy or correction for images. Where it has several, those within 0.1 eV of that one were tested too, and some lower ones, as where its prefactor is large. Its rate adds the waiting time over any of them that lengthens the wait by a quarter or more in some method. An untested one may still be the slowest. A rate is along that one way, and counts no time in any minimum but the start. A hop's end may fall further. A single hop may be undone, so these aren't the activation energies of diffusion. Rates are from harmonic transition-state theory with quantum modes and no thermal expansion, times Skodje and Truhlar's tunnelling factor for a parabolic barrier. A prefactor is one saddle's rate divided by exp(−barrier/kT), so it includes the zero-point energy, which the barrier leaves out. Every method's rate has r²SCAN's prefactor, in which any other mode within 15 cm⁻¹ of zero counts as 15. A site that has no such form, as one that traps nothing, has no value. A hop is a site's lowest of its sort in r²SCAN, even where the defect would sooner ionise. A site has no value where none of that sort was converged, and may have none where its search suggests a lower one, so those that have one needn't be typical. Nor has it one in a method in which the hop is shallow, with a filled level at its start or a counted saddle over the conduction edge or within 0.3 eV of it. Two sites of a cell that give the same values, as where they lead to one form, count once. Each quantity is over the sites that have it in all the methods shown, and a method that lacks over a fifth of its sites isn't shown. Sites are grouped by the metals about the vacant site, the hydroxyl's O or the hydride, and for a level about the O that was taken out.", "film's_making": "The film is modelled by 6 cubic and periodic cells of 154 atoms, with no surface and no hydrogen of their own. They're fully oxidised (Sn at +4, Zn at +2), so no cation dopes them, and they have no carriers. A learned potential cooled each from a melt, at 30 K/ps from 1,900 to 700 K, at no pressure. Its cations began mixed at random, and cells so small can't show whether they would separate. 1 more of this film's cells was dropped for beginning to crystallise. r²SCAN relaxed the cells to zero pressure, though a cube keeps a shear stress, mostly of 1 to 2 GPa, and aged them: it put a vacancy (neutral, and +2) or a proton at each O, or a hydride beside each metal atom, relaxed, undid that and relaxed again, and kept forms that were over 0.04 eV lower with no O–O or metal–metal bond. A wider search can still find lower ones. A sputtered or ALD film isn't made so, and its structure may differ.", "known_errors": {"levels": "A random sample of defects was repeated, across some tens of amorphous oxides of In or Sn with various other cations. At the same structures, 34 r²SCAN levels differed in VASP by 0.03 eV, and 70 formation energies by 0.05 (root mean squares; 2 and 4% of the gap). From each method's conduction edge, 136 levels lay on average 0.53 eV higher in r²SCAN than in the RPA with G₀W₀'s edge, and 0.38 higher in HSE06 (20 and 14% of G₀W₀'s gap). DD-PBE0's and HISS's differed from the RPA's by 2 and 4% of it (root mean squares), though their gaps are 19 and 23% wider. None of those was a one-electron level, or that of a hydroxyl's own search. The following tests are of the same methods in amorphous In–Ga–Zn oxides, and not in this film. At 34 sites r²SCAN's search was repeated with twice the effort and another seed. Of their 60 forms, 49 kept their energy within 0.05 eV. Seven came out lower, by up to 0.4 eV (about 30% of r²SCAN's gap), and four higher, by up to 0.75. Forms in five compositions were relaxed again in cells eight times as large, in r²SCAN at the lower cutoff and with no new search. Some bare vacancies then gave their electrons to the band, and fell by 0.4 to 1.5 eV (30% of r²SCAN's gap or more), so the small cell can hold forms that a film wouldn't. They were all three neutral ones whose filled level lay within 0.3 eV of the conduction edge, three of 13 from there to 0.7, and seven of nine at +1 within 0.6, but none of 13 deeper forms. With electrons kept at the defect, 39 levels moved by 0.05 eV (root mean square; 4% of that gap), and 81 formation energies by 0.06, but 20 others, in which more than five atoms move over 0.5 Å, by 0.18 (15%). Those tests were made before starts that rearrange the film were added at −1. With about twice the starts, that form's energy then stayed within 0.05 eV at 11 of 16 sites, fell at two, by up to 0.7 eV (about half of r²SCAN's gap), and rose at three, by up to 0.5. In cells eight times as large, 20 forms with two electrons trapped beside one H were relaxed again too. Five of the nine whose filled level lay over r²SCAN's conduction edge or within 0.3 eV of it gave them to the band, but none of 11 deeper ones. With their electrons kept, their levels moved by 0.05 eV (root mean square; 3% of r²SCAN's gap).", "hops": "A random sample of defects was repeated, across some tens of amorphous oxides of In or Sn with various other cations. At the same structures, 55 r²SCAN barriers differed in VASP by 0.04 eV (root mean square; 5% of their mean). Against the RPA at the same structures, 227 barriers differed by 14% of their mean in r²SCAN, 8% in HSE06, 7% in DD-PBE0 and 18% in HISS (root mean squares). On average r²SCAN's were 7% lower, and HISS's 7% higher. The following tests are of the same methods in amorphous In–Ga–Zn oxides, and not in this film. At 34 sites r²SCAN's search was repeated with twice the effort and another seed. Of their 50 lowest barriers, 37 stayed within 0.05 eV. The rest moved by a median of 24%, and three several-fold, mostly as the defect began in another form. At the full cutoff and with opposite finite differences, 12 hops' r²SCAN prefactors moved by 0.08 of a decade (root mean square; 20%), but the harmonic approximation itself wasn't tested. Converged again in cells eight times as large, in r²SCAN at the lower cutoff, 61 barriers moved by 0.10 eV (root mean square; 12% of their mean), and most where the defect rearranges the film widely. Nine more had saddles whose filled level lay over r²SCAN's conduction edge or within 0.3 eV of it, and at least four of those ionised. Even with their electrons kept at the defect, the nine fell by 25% on average (17% in HSE06 at those structures), and two by over 75%."}, "lab_check": {"levels": "Nothing that this method gives for defects in this film has been checked against measurements. Against six measured amorphous oxides with Sn or Mg, HSE06's gaps were on average 31% too narrow, and HISS's and DD-PBE0's 12 and 15% off (root mean squares). What follows is of the same method in oxides of In, Ga and Zn alone. We found no measured thermodynamic level or formation energy of this defect in an amorphous film, so those and their trends with composition are unchecked. In crystalline ZnO, r²SCAN makes H on an O site a shallow donor, as is observed. Five of hydrogen's harmonic wavenumbers in crystalline ZnO and In₂O₃ were 5.3% from measured ones in r²SCAN (root mean square, with the stretches' anharmonicity taken out), which just misses our bar of 5%. This defect's two were 8% low and 5% high. HSE06's gap of amorphous InGaZnO₄ is 21% under measured ones, and DD-PBE0's and HISS's are 8 to 9% over.", "hops": "Nothing that this method gives for defects in this film has been checked against measurements. Against six measured amorphous oxides with Sn or Mg, HSE06's gaps were on average 31% too narrow, and HISS's and DD-PBE0's 12 and 15% off (root mean squares). What follows is of the same method in oxides of In, Ga and Zn alone. We found no measured barrier or rate that is known to be this defect's, so these values are unchecked. Models of films' anneals and transistors' drift that were built on like calculations have missed their tests against measurements."}, "density_g/cm³": 5.98, "sites": "12 in 6 cells, each chosen at random, apart from its cell's others", "of_which_are_in_a_lower_form_of_their_cell,_to_which_the_defect_led,_and_needn't_be_typical": 1, "mean_gap_eV": {"r²SCAN": 1.24, "HSE06": 2.36, "DD-PBE0": 3.24, "HISS": 3.28, "HSE06, relaxed": 2.43}, "sites_that_trap_no_further_electrons_in_r²SCAN,_which_alone_searched_them": 0, "other_sites_by_their_stable_charge_at_the_conduction_edge,_before_any_hop": {"r²SCAN": {"+1": 12}, "HSE06": {"+1": 11, "−1": 1}, "DD-PBE0": {"+1": 8, "−1": 4}, "HISS": {"+1": 8, "−1": 4}, "HSE06, relaxed": {"+1": 10, "−1": 1}}, "the level (+1/−1) from the conduction edge, in eV": {"sites": 11, "mean": {"r²SCAN": 0.65, "HSE06": 0.44, "DD-PBE0": 0.06, "HISS": 0.12, "HSE06, relaxed": 0.39}, "standard_deviation": {"r²SCAN": 0.25, "HSE06": 0.26, "DD-PBE0": 0.27, "HISS": 0.31, "HSE06, relaxed": 0.26}, "least": {"r²SCAN": 0.12, "HSE06": -0.12, "DD-PBE0": -0.5, "HISS": -0.54, "HSE06, relaxed": -0.15}, "most": {"r²SCAN": 0.98, "HSE06": 0.78, "DD-PBE0": 0.41, "HISS": 0.54, "HSE06, relaxed": 0.73}, "note": "At 3 of those 11 sites it rests on a form that is shallow in r²SCAN, with a filled level over the conduction edge or within 0.3 eV of it, and half or more of such forms ionised in a larger cell of an In–Ga–Zn oxide."}, "the level (+1/−1) from the conduction edge once each charge has made the most downhill of its lowest few hops, if any, in eV": {"sites": 11, "mean": {"r²SCAN": 0.76, "HSE06": 0.56, "DD-PBE0": 0.18, "HISS": 0.2, "HSE06, relaxed": 0.51}, "standard_deviation": {"r²SCAN": 0.23, "HSE06": 0.25, "DD-PBE0": 0.25, "HISS": 0.29, "HSE06, relaxed": 0.24}, "least": {"r²SCAN": 0.41, "HSE06": 0.2, "DD-PBE0": -0.19, "HISS": -0.3, "HSE06, relaxed": 0.15}, "most": {"r²SCAN": 1.05, "HSE06": 0.92, "DD-PBE0": 0.55, "HISS": 0.61, "HSE06, relaxed": 0.86}, "note": "At 3 of those 11 sites it rests on a form that is shallow in r²SCAN, with a filled level over the conduction edge or within 0.3 eV of it, and half or more of such forms ionised in a larger cell of an In–Ga–Zn oxide."}, "the formation energy at charge +1, in eV": {"sites": 12, "mean": {"r²SCAN": 3.11, "HSE06": 3.17, "DD-PBE0": 3.58, "HISS": 3.81, "HSE06, relaxed": 3.21}, "standard_deviation": {"r²SCAN": 0.28, "HSE06": 0.27, "DD-PBE0": 0.27, "HISS": 0.28, "HSE06, relaxed": 0.28}, "least": {"r²SCAN": 2.46, "HSE06": 2.48, "DD-PBE0": 2.88, "HISS": 3.12, "HSE06, relaxed": 2.5}, "most": {"r²SCAN": 3.46, "HSE06": 3.51, "DD-PBE0": 3.93, "HISS": 4.19, "HSE06, relaxed": 3.56}}, "the formation energy at charge −1, in eV": {"sites": 11, "mean": {"r²SCAN": 4.41, "HSE06": 4.04, "DD-PBE0": 3.7, "HISS": 4.03, "HSE06, relaxed": 3.99}, "standard_deviation": {"r²SCAN": 0.4, "HSE06": 0.42, "DD-PBE0": 0.42, "HISS": 0.49, "HSE06, relaxed": 0.41}, "least": {"r²SCAN": 3.59, "HSE06": 3.13, "DD-PBE0": 2.77, "HISS": 2.92, "HSE06, relaxed": 3.08}, "most": {"r²SCAN": 4.88, "HSE06": 4.51, "DD-PBE0": 4.19, "HISS": 4.62, "HSE06, relaxed": 4.44}, "note": "At 3 of those 11 sites it rests on a form that is shallow in r²SCAN, with a filled level over the conduction edge or within 0.3 eV of it, and half or more of such forms ionised in a larger cell of an In–Ga–Zn oxide."}, "the trapped electrons' Kohn–Sham level, where it's the highest filled one, at charge −1, from the conduction edge, in eV": {"sites": 11, "mean": {"r²SCAN": -0.48, "HSE06": -1.18, "DD-PBE0": -2.0, "HISS": -1.78, "HSE06, relaxed": -1.23}, "standard_deviation": {"r²SCAN": 0.38, "HSE06": 0.48, "DD-PBE0": 0.49, "HISS": 0.56, "HSE06, relaxed": 0.44}, "least": {"r²SCAN": -0.87, "HSE06": -1.73, "DD-PBE0": -2.57, "HISS": -2.4, "HSE06, relaxed": -1.76}, "most": {"r²SCAN": 0.16, "HSE06": -0.33, "DD-PBE0": -1.11, "HISS": -0.73, "HSE06, relaxed": -0.43}, "note": "It leaves out any site whose level is buried in the valence band in one of these methods, and so may be too shallow. At 3 of those 11 sites it rests on a form that is shallow in r²SCAN, with a filled level over the conduction edge or within 0.3 eV of it, and half or more of such forms ionised in a larger cell of an In–Ga–Zn oxide."}, "the energy of filling the same site's vacancy from H₂, from charge 0 to +1, for each H and with electrons at the conduction edge, in eV": {"sites": 11, "mean": {"r²SCAN": -0.28, "HSE06": -0.04, "DD-PBE0": 0.31, "HISS": 0.16, "HSE06, relaxed": 0.01}, "standard_deviation": {"r²SCAN": 0.28, "HSE06": 0.28, "DD-PBE0": 0.29, "HISS": 0.33, "HSE06, relaxed": 0.27}, "least": {"r²SCAN": -0.72, "HSE06": -0.5, "DD-PBE0": -0.17, "HISS": -0.39, "HSE06, relaxed": -0.45}, "most": {"r²SCAN": 0.14, "HSE06": 0.35, "DD-PBE0": 0.7, "HISS": 0.6, "HSE06, relaxed": 0.39}}, "the energy of filling the same site's vacancy from H₂, from charge +2 to +1, for each H and with electrons at the conduction edge, in eV": {"sites": 10, "mean": {"r²SCAN": -0.51, "HSE06": -0.72, "DD-PBE0": -1.12, "HISS": -1.18, "HSE06, relaxed": -0.77}, "standard_deviation": {"r²SCAN": 0.41, "HSE06": 0.44, "DD-PBE0": 0.44, "HISS": 0.48, "HSE06, relaxed": 0.43}, "least": {"r²SCAN": -1.07, "HSE06": -1.33, "DD-PBE0": -1.73, "HISS": -1.82, "HSE06, relaxed": -1.36}, "most": {"r²SCAN": 0.09, "HSE06": -0.04, "DD-PBE0": -0.42, "HISS": -0.37, "HSE06, relaxed": -0.08}}, "the barrier of the lowest hop found at charge +1 (from H on metal to a hydroxyl), in eV": {"sites": 12, "mean": {"r²SCAN": 0.96, "HSE06": 1.0, "DD-PBE0": 1.03, "HISS": 1.22, "HSE06, relaxed": 1.01}, "standard_deviation": {"r²SCAN": 0.19, "HSE06": 0.21, "DD-PBE0": 0.22, "HISS": 0.27, "HSE06, relaxed": 0.21}, "least": {"r²SCAN": 0.66, "HSE06": 0.68, "DD-PBE0": 0.7, "HISS": 0.8, "HSE06, relaxed": 0.68}, "most": {"r²SCAN": 1.21, "HSE06": 1.35, "DD-PBE0": 1.39, "HISS": 1.66, "HSE06, relaxed": 1.34}}, "log10 of the rate per second of the lowest hop found at charge +1 (from H on metal to a hydroxyl), at 100 °C": {"sites": 12, "mean": {"r²SCAN": 1.5, "HSE06": 0.9, "DD-PBE0": 0.5, "HISS": -2.0, "HSE06, relaxed": 0.8}, "standard_deviation": {"r²SCAN": 2.5, "HSE06": 2.6, "DD-PBE0": 2.7, "HISS": 3.3, "HSE06, relaxed": 2.6}}, "log10 of the rate per second of the lowest hop found at charge +1 (from H on metal to a hydroxyl), at 250 °C": {"sites": 12, "mean": {"r²SCAN": 4.8, "HSE06": 4.4, "DD-PBE0": 4.1, "HISS": 2.3, "HSE06, relaxed": 4.3}, "standard_deviation": {"r²SCAN": 1.8, "HSE06": 1.9, "DD-PBE0": 1.9, "HISS": 2.3, "HSE06, relaxed": 1.9}}, "log10 of the rate per second of the lowest hop found at charge +1 (from H on metal to a hydroxyl), at 400 °C": {"sites": 12, "mean": {"r²SCAN": 6.7, "HSE06": 6.4, "DD-PBE0": 6.2, "HISS": 4.8, "HSE06, relaxed": 6.3}, "standard_deviation": {"r²SCAN": 1.4, "HSE06": 1.5, "DD-PBE0": 1.5, "HISS": 1.8, "HSE06, relaxed": 1.5}}, "the barrier of the lowest hop found at charge +1 (H moves among the metals), in eV": {"sites": 7, "mean": {"r²SCAN": 1.72, "HSE06": 1.77, "DD-PBE0": 1.78, "HISS": 1.88, "HSE06, relaxed": 1.77}, "standard_deviation": {"r²SCAN": 0.58, "HSE06": 0.61, "DD-PBE0": 0.61, "HISS": 0.61, "HSE06, relaxed": 0.6}, "least": {"r²SCAN": 0.97, "HSE06": 0.93, "DD-PBE0": 0.94, "HISS": 1.02, "HSE06, relaxed": 0.96}, "most": {"r²SCAN": 2.71, "HSE06": 2.79, "DD-PBE0": 2.8, "HISS": 2.91, "HSE06, relaxed": 2.78}}, "log10 of the rate per second of the lowest hop found at charge +1 (H moves among the metals), at 100 °C": {"sites": 7, "mean": {"r²SCAN": -9.9, "HSE06": -10.5, "DD-PBE0": -10.7, "HISS": -12.0, "HSE06, relaxed": -10.5}, "standard_deviation": {"r²SCAN": 7.8, "HSE06": 8.1, "DD-PBE0": 8.1, "HISS": 8.1, "HSE06, relaxed": 8.0}}, "log10 of the rate per second of the lowest hop found at charge +1 (H moves among the metals), at 250 °C": {"sites": 7, "mean": {"r²SCAN": -3.2, "HSE06": -3.6, "DD-PBE0": -3.8, "HISS": -4.7, "HSE06, relaxed": -3.6}, "standard_deviation": {"r²SCAN": 5.6, "HSE06": 5.8, "DD-PBE0": 5.8, "HISS": 5.8, "HSE06, relaxed": 5.6}}, "log10 of the rate per second of the lowest hop found at charge +1 (H moves among the metals), at 400 °C": {"sites": 7, "mean": {"r²SCAN": 0.5, "HSE06": 0.2, "DD-PBE0": 0.1, "HISS": -0.7, "HSE06, relaxed": 0.2}, "standard_deviation": {"r²SCAN": 4.3, "HSE06": 4.4, "DD-PBE0": 4.4, "HISS": 4.4, "HSE06, relaxed": 4.4}}}